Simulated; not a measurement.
{"formula": "Ca2MgNi9", "space_group": "R-3m", "property": "electric field gradients and quadrupole couplings", "method": {"name": "r²SCAN", "program": "our DFT code", "known_error": "In our tests on 74 crystals, none a known magnet or with a U, 83 quadrupole couplings lay typically 10% from the measured ones, but small ones can be far off, and in four salts with nearly degenerate d orbitals Fe's Mössbauer splittings were mostly 1.6 to 3 times too large."}, "notes": ["The gradients are for atoms at rest. Vzz is the tensor's principal value of largest size. A coupling is the size of eQVzz/h, for the isotope's tabulated quadrupole moment Q (Stone, IAEA, INDC(NDS)-0833, 2021). A site's number counts its element's sites in the structure's order.", "The gradients are those of the magnetic state, whose order, uneven filling of the orbitals or slight distortion can give a site a gradient or an asymmetry that the structure's symmetry forbids. Where it makes a site's atoms differ, the largest is given. An NQR line leaves out the hyperfine field of that order, which would split it.", "The remaining notes are on the crystal's structure and ground state.", "r²SCAN can give a metal moments that are too large, or that the real one lacks, and can choose the wrong order."], "caution": "Some of these results are doubtful; see the notes after them.", "structure": {"cell": {"a": 4.857, "c": 24.135}, "sites": [["Ca", "6c", 0, 0, 0.1385], ["Mg", "3a", 0, 0, 0], ["Ni", "3b", 0, 0, 0.5], ["Ni", "6c", 0, 0, 0.3325], ["Ni", "18h", 0.1658, 0.8342, 0.4129]], "relaxed_in": "r²SCAN", "starting_structure": "a calculated one from the Open Quantum Materials Database"}, "values": {"sites": {"Ca": {"Vzz_1e21_V_per_m2": -0.11, "asymmetry": 0.0, "isotope": "43Ca", "quadrupole_coupling_size_MHz": 0.104, "highest_NQR_line_MHz": 0.022}, "Mg": {"Vzz_1e21_V_per_m2": 1.32, "asymmetry": 0.0, "Vzz_axis": "along c", "isotope": "25Mg", "quadrupole_coupling_size_MHz": 6.35, "highest_NQR_line_MHz": 1.91}, "Ni1": {"Vzz_1e21_V_per_m2": -3.36, "asymmetry": 0.0, "isotope": "61Ni", "quadrupole_coupling_size_MHz": 13.1, "highest_NQR_line_MHz": 6.57}, "Ni2": {"Vzz_1e21_V_per_m2": 1.66, "asymmetry": 0.0, "isotope": "61Ni", "quadrupole_coupling_size_MHz": 6.49, "highest_NQR_line_MHz": 3.24}, "Ni3": {"Vzz_1e21_V_per_m2": -1.18, "asymmetry": 0.27, "isotope": "61Ni", "quadrupole_coupling_size_MHz": 4.63, "highest_NQR_line_MHz": 2.34}}}, "ground_state": {"method": "r²SCAN", "program": "our DFT code", "energy_above_hull_meV_per_atom": 56, "magnetic_order": "ferromagnetic", "kind_of_order_is_decided_in_this_method": false}, "notes_on_the_results": {"notes": ["The gradient at Ni1, Ni2 and Ni3 is less sure than the known error says. In our repeats of gradients over 0.3 × 10²¹ V/m² that passed our other checks, our DFT code's and VASP's sizes differed by over a quarter at 17 of 48 sites of Ni and 12 of 44 of Ir, against 4% of all others.", "At Ca, Ni1, Ni2 and Ni3, a coarser mesh of k-points may change the gradient by up to a quarter, or by 0.04 × 10²¹ V/m² where it is small.", "The remaining notes are on the crystal's structure and ground state.", "The magnetic order is undecided, since the lowest states are too close to rank with confidence."]}, "run_times": {"this_property": ["Our DFT code, r²SCAN single point with electric field gradients, 2 runs (12 atoms, spin-polarised): 24 s (500 k-points) and 33 s (1,323 k-points) on 16 vCPUs (AMD EPYC)."]}}